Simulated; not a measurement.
{"formula": "MgPdPt2O6", "space_group": "Cmmm", "property": "point defect", "of": {"defect": "Pt on Pd's site"}, "method": {"name": "r²SCAN supercell at one k-point, searched from several starting structures in PBEsol, relaxed in VASP, given its energies by single points in our DFT code, corrected for its size, and set against HSE06's band edges", "program": "VASP 6.6.1 for the supercells' structures, with our DFT code for their energies, our DFT code for the band edges and the permittivity, and pydefect 0.10.1 for the correction", "known_error": "This sort of defect wasn't checked systematically, but donors' levels deeper than 0.1 eV were 0.4 eV from measured ones on average, and anion vacancies' 0.6 eV; formation energies were 0.5 eV off for Schottky and Frenkel pairs, nearly all in halides, and a like calculation of neutral oxygen vacancies was 0.8 eV off. All those tests but the oxygen vacancies' had VASP's energies for the supercells, and not our DFT code's. The cells weren't relaxed again in our DFT code, which would usually change the energies only slightly."}, "notes": ["Charges from +4 to 0 were calculated, in a supercell of 80 atoms whose images lie 9.5 Å apart. There, at one mean-value k-point, away from Γ, VASP relaxed ten defect structures with PBEsol, and then, with r²SCAN, the best at each charge that the defect held. A relaxation stops, often at its first step in the second functional, once it is predicted to gain under 4 meV more in the first or 8 meV in the second, and that gain is counted. One that runs out of steps may have up to 50 meV left. The size correction (after Kumagai and Oba) uses a static permittivity of 11.5 to 13.6 by axis."], "caution": "Some of these results are doubtful; see the notes after them.", "values": {"host_band_gap_eV": 2.17, "stable_charges": [0], "further_charges_may_be_stable": true, "transition_levels": [], "formation_energy_with_fermi_level_at_valence_band_top_eV": {"+1": 0.5, "0": 0.01}, "formation_energy_with_fermi_level_in_mid_gap_eV": 0.01, "growth_for_these_energies": {"chemical_potentials_from_elements_at_0_K_eV": {"Pt": -0.01, "Pd": -0.09}, "in_equilibrium_with": ["solid PdO from the Materials Project", "solid PdPt₃ from Alexandria", "solid Mg₆PtO₈ from our own calculations"]}}, "structure": {"cell": {"a": 7.079, "b": 9.92, "c": 3.17}, "sites": [["Mg", "2a", 0, 0, 0], ["Pd", "2b", 0.5, 0, 0], ["Pt", "4f", 0.25, 0.25, 0.5], ["O", "4j", 0, 0.1482, 0.5], ["O", "8p", 0.2125, 0.3723, 0]], "relaxed_in": "r²SCAN", "starting_structure": "a calculated one from the Open Quantum Materials Database"}, "ground_state": {"method": "r²SCAN", "program": "our DFT code", "energy_above_hull_meV_per_atom": 0, "magnetic_order": "none"}, "notes_on_the_results": {"notes": ["Aligned by the mean electrostatic potential, HSE06's valence-band top lies 0.78 eV below r²SCAN's, and its conduction-band bottom 0.45 eV above r²SCAN's, whose gap is 0.94 eV with the supercell's settings. These values leave out spin–orbit coupling, which hardly changes the ground state's gap. Unless it is said below, a deep level stays put while those edges move, so its depth changes by that edge's shift.", "The formation energies and levels are from single points in our DFT code with r²SCAN, at the same k-point, on the structures that VASP relaxed: the perfect cell's and the defect's at charges of +1 and 0. The elements' energies are our DFT code's too, as the chemical potentials are. The structures, the spins and the orbitals that decide which states count are VASP's. So are r²SCAN's own gap and band edges above.", "The defect is neutral at every Fermi level, with no level in the gap. No positive state was found to be stable in the gap (though the crossing (+1/0) lies only 0.50 eV inside the valence band).", "At a charge of 0, it has 4 O at 1.97 Å, where Pd had 4 O at 1.97 Å.", "By these energies the crystal can't form from O₂ at 1000 K and 1 bar (−1.10 eV for O), so the growth that needs the least of that gas is taken, whether or not it is the best.", "Where Pt has a partly filled d or f shell, its levels are less sure, since r²SCAN misplaces such a shell. No run was made at a negative charge, since the search stops where PBEsol shows no level of the defect's own for more electrons, so such a state isn't ruled out.", "At a charge of +1, where it isn't stable, the last carriers may be the band's own, which only so small a cell holds near the defect. Each charge's spin was chosen at a k-point that splits degenerate levels, and in PBEsol unless another came close there, so a higher one may be the true one. Only the nearest neighbours are listed, so longer bonds may be left out.", "The remaining notes are on the crystal's structure and ground state.", "In our tests on compounds of Rh, Ir, Pd, Pt or Au with oxygen or a halogen, so narrow a gap in r²SCAN was typically 45 to 65% narrower than HSE06's, which may itself be too wide."]}, "run_times": {"this_property": ["Our DFT code, r²SCAN single point (10 atoms, 105 k-points): 7 s on 4 vCPUs (AMD EPYC).", "Our DFT code, HSE06 single point with band energies (10 atoms, 150 k-points, bands at 5 k-points): 94 s on 16 vCPUs (AMD EPYC).", "Our DFT code, r²SCAN single point with band energies (10 atoms, 150 k-points, bands at 4 k-points): 8 s on 4 vCPUs (AMD EPYC).", "Our DFT code, r²SCAN DFPT Γ-point phonons, permittivity and Born charges with their ground state (10 atoms, 240 k-points, further k-points of its own for the field's response): 43 s on 16 vCPUs (AMD EPYC).", "pydefect, finite-size charge corrections, 8 runs: 2 s each on 4 vCPUs (Intel Xeon), summing to 16 s.", "Our DFT code, r²SCAN single point, 3 runs (80 atoms, 1 k-point): from 30 s to 82 s (spin-polarised, charged cell) on 4 vCPUs (Intel Xeon), summing to 2.5 min.", "Its runs, timed or not, include those on the perfect crystal, and any on an element, but not those behind its hull of competing phases."]}}